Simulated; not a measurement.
{"formula": "Na2PbCeSe4", "space_group": "P2/m", "property": "refractive index and optical absorption", "method": {"name": "r²SCAN+rVV10 by independent particles, moved to HSE06's gap, without excitons, local fields, phonons or spin–orbit coupling", "program": "dft", "known_error": "In our tests on 54 crystals with direct gaps over 1.2 eV, it missed the refractive index measured below the gap by 3% on average, while Abbe numbers were about a quarter too high, and absorption near the edge was often only half the measured."}, "notes": ["The onsets share the error of HSE06's gap. In our three tests on gaps that end in an empty f level, HSE06 without spin–orbit coupling lay 0 to 1.1 eV above the measured optical gap.", "Coordinates of k are in the reciprocal axes of the conventional cell.", "The remaining notes are on the crystal's structure and ground state.", "r²SCAN leaves the 4f electron of trivalent Ce at the Fermi level, which can make an insulator a metal. A partly filled 4f shell has several states in r²SCAN, and a calculation can end in one that is up to 0.1 eV per atom above the lowest.", "The ground state's two gaps alone don't show whether spin–orbit coupling has inverted the bands.", "Without spin–orbit coupling, the gap in r²SCAN+rVV10 of a compound of Pb, Bi or Po can be far wider than the real one, as it is in PbTe and Bi₂Te₃.", "With spin–orbit coupling a gap in r²SCAN+rVV10 is usually too narrow, unless the bands are inverted, so it needn't be nearer the real one than the gap without."], "caution": "Some of these results are doubtful; see the notes after them.", "structure": {"cell": {"a": 7.214, "b": 4.254, "c": 7.428, "beta": 109.41}, "sites": [["Na", "1a", 0, 0, 0], ["Na", "1f", 0, 0.5, 0.5], ["Pb", "1e", 0.5, 0.5, 0], ["Ce", "1g", 0.5, 0, 0.5], ["Se", "2m", 0.2601, 0, 0.7327], ["Se", "2n", 0.2643, 0.5, 0.2684]], "relaxed_in": "r²SCAN+rVV10", "starting_structure": "a calculated one from the Alexandria database"}, "values": {"refractive_index_at_long_wavelengths": 2.75, "electronic_permittivity": 7.55, "refractive_index_at_589_nm": 3.05, "refractive_index_at_589_nm_by_polarisation": {"at 31° from a": 2.82, "at 12° from c": 3.07, "along b": 3.26}, "birefringence_at_long_wavelengths": 0.378, "birefringence_at_589_nm": 0.434, "abbe_number": null, "onset_of_direct_absorption_at_1_per_μm_eV": 1.39, "onset_above_band_gap_eV": 0.34, "onset_of_direct_absorption_at_10_per_μm_eV": 2.12, "direct_absorption_at_589_nm_per_μm": 9.3, "efficiency_of_an_ideal_solar_cell_0.5_μm_thick_by_direct_absorption_percent": 24.0}, "ground_state": {"method": "r²SCAN+rVV10", "program": "dft", "energy_above_hull_meV_per_atom": 13, "magnetic_order": "none"}, "notes_on_the_results": {"notes": ["Every transition is moved up by 0.70 eV, which makes the least direct gap 1.16 eV, as in HSE06. The band gap in HSE06 is 1.04 eV, and without phonons nothing is absorbed between the two.", "The transition across r²SCAN+rVV10's least direct gap, at a point near k = (0, 0.06, 0.5), is forbidden or nearly so: its Kane energy 2|p|²/m is under 0.01 eV. The first transition at that point whose mean Kane energy is 1 eV or more lies 2.58 eV higher.", "The polarisations' onsets lie close together: their spread, from where one reaches 1 per μm to where all do, is 0.08 eV.", "Up to 8 eV, the mean ε₂, smoothed by 0.1 eV, has peaks of 4.5 at 2.6 eV and 11 at 5.2 eV.", "Light of 589 nm lies above the direct gap, so the index there is the real part of a complex one, which we haven't tested and which can change fast with the wavelength. The mean index rises by 0.1079 from 656 to 486 nm, for an Abbe number of 19.0, which doesn't count, since the crystal absorbs at or near those wavelengths.", "Sunlight (AM1.5G) offers 45.9 mA/cm² above the band gap of 1.04 eV, of which a film 500 nm thick on a mirror, with no reflection at its front, absorbs 34.9 by direct transitions. With only the radiative loss of a perfect absorber with that gap, a film's efficiency would be 24.0%. That is as uncertain as the absorption near the edge.", "The shift exceeds the gap that it corrects, so the strength of the absorption near the edge is uncertain. If p, d or f levels of Pb form a band edge, spin–orbit coupling mixes them, which can brighten a weak or forbidden transition, though not one that parity forbids. r²SCAN+rVV10 misplaces the f levels of Ce, so the transitions from or to them are unreliable.", "Spin–orbit coupling, which is left out, narrows the least direct gap by 0.12 eV, and may move the onsets by as much.", "The remaining notes are on the crystal's structure and ground state.", "Its Ce comes out tetravalent, with no moment, which is doubtful in a compound without N, O, F or Cl: in our tests Ce was trivalent in all 30 such compounds that had a gap and a measured structure, though most of their formulas ask for that. So the real crystal, if it exists, may have moments on Ce, and then a narrower gap or none, whatever the method's usual error."]}, "run_times": {"this_property": ["HSE06 single point with band energies (8 atoms, 80 k-points, bands at 7 k-points): 3.3 min on 16 vCPUs (Intel Xeon).", "r²SCAN+rVV10 single point with independent-particle optics (8 atoms, 144 k-points, 72-point k-mesh for the optics, 106 bands, k·p interpolation between the k-points): 94 s on 4 vCPUs (Intel Xeon).", "r²SCAN+rVV10 single point with independent-particle optics (8 atoms, 144 k-points, 1 k-point for the optics, 23 empty bands): 52 s on 4 vCPUs (Intel Xeon).", "Together these used 62 vCPU-minutes."]}}